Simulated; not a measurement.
{"material": "Au(111) on Ga₂O₃(11−20) (corundum structure)", "family": "metal films on oxides and halides", "design": {"metal": "Au(111)", "substrate": "alpha-Ga2O3(11-20)"}, "interface": "Au(111) on Ga₂O₃(11−20) (corundum structure)", "metal_structure": "fcc", "model": "A clean film on a clean face, at 0 K. It is strained to a common cell with at least six of its atoms to a layer, and never to a smaller one or a multiple of that, even where the two lattices match, so it usually meets the face at many different sites. The work of adhesion is the work to part them, or twice the metal's surface energy if that is less. The contact angle follows from it by the Young–Dupré equation.", "method": "r²SCAN+rVV10 with PAW at 450 eV, in the DFT code. The learned potential PET-MAD searched for the face's reconstruction and the film's placing, and DFT relaxed the lowest that it found, with the ceramic's lower half held and the film's outer layers rigid. There is no dipole correction. Each material's crystal and surface energy, and an insulator's band edges, were calculated once beforehand, and aren't among this design's timed runs.", "check_against_measurements": {"summary": "The work of adhesion was compared with published wetting, mostly read at second hand (Harding 1970, Ogino 1973, Li 1992, Gladkikh 2015, and others). Nearly all is of liquid drops, whose works were divided by 0.78, the median ratio of the liquids' measured tensions to the calculated surface energies. On 46 pairs, changes were 0.73 J/m² off, against 0.84 for predicting none, but changes of substrate alone were no better than predicting none, and Fe, Co and Ni on silica came out about 1 J/m² too low. So the least change is supported only for a change of metal. A single contact angle, fitted to all pairs, does better, at 0.60. Pairs that reacted in the laboratory were left out, though some are allowed here, such as Ti on MgO. The angle was not scored, and the height and the barrier are unchecked. Three pairs that were found later, on Y₂O₃ and BaTiO₃, were missed by 0.4 to 0.6 J/m², and leave those figures nearly as they are. Only 16 of the listed crystals were compared, so the rest are unchecked, as are films of Sb, Bi and compounds.", "properties": {"work of adhesion": {"bar": "missed, with an error in a change of 0.73 J/m² where at most 0.45 was allowed, and 73% of signs right where 80% were needed", "least_change_taken_as_resolved": "0.8 J/m²"}}, "failed": {"a work of adhesion's change between two substrates": "an error in a change of 0.68 J/m², against a bar of 0.45 and 0.60 for predicting no change"}}, "work_of_adhesion_J_per_m2": 0.72, "work_to_part_J_per_m2": 0.72, "work_to_part_before_sides_relax_J_per_m2": 0.94, "work_to_part_by_PET_MAD_J_per_m2": 0.24, "given_back_as_sides_relax_J_per_m2": {"film": 0.04, "ceramic": 0.18}, "contact_angle_degrees": 115, "metal_surface_energy_J_per_m2": 1.22, "ceramic_surface_energy_mean_of_both_faces_J_per_m2": 1.89, "first_layer_above_highest_ceramic_atom_angstrom": 2.32, "first_layer_to_nearest_ceramic_atom": {"Au–O": {"least_angstrom": 2.38, "mean_angstrom": 2.83, "film_atoms": 11, "film_atoms_near_the_least": 5, "near_means_within_angstrom": 0.35}, "Au–Ga": {"least_angstrom": 2.69, "mean_angstrom": 3.32, "film_atoms": 11, "film_atoms_near_the_least": 2, "near_means_within_angstrom": 0.35}}, "in_the_top_angstrom_of_a_cell_of_the_bare_face": "3 O and 4 Ga", "area_angstrom2": 77.0, "film_principal_strains": [0.0197, -0.0572], "angle_as_laid_between_film_shortest_in_plane_bond_and_face_shortest_repeat_degrees": 13.1, "k_mesh": [4, 3, 1], "electron_barrier_with_HSE06_edges_eV": 1.07, "ceramic_HSE06_gap_on_its_mesh_eV": 4.76, "barrier_range_over_the_middle_atoms_eV": 0.45, "barrier_definition": "The bulk's HSE06 conduction edge, lined up on the electrostatic potential at the slab's middle atoms, less the slab's r²SCAN+rVV10 Fermi level. The range is the span of those atoms' line-ups. That span is between single sites of a thin, relaxed slab, and isn't the mean's error. In 173 test designs the innermost atoms alone moved the mean by at most about 0.25 eV.", "bulk_HSE06_and_r2SCAN_edges_seconds_on_16_CPUs": 32, "structure_relaxed_by_PET_MAD": {"cell_angstrom": [[-7.277, 0.0, 0.0], [-0.951, -10.579, 0.0], [0.0, 0.0, 30.188]], "elements": ["O", "O", "O", "O", "O", "O", "Ga", "Ga", "Ga", "Ga", "Ga", "Ga", "Ga", "Ga", "O", "O", "O", "O", "O", "O", "O", "O", "O", "O", "O", "O", "Ga", "Ga", "Ga", "Ga", "Ga", "Ga", "Ga", "Ga", "O", "O", "O", "O", "O", "O", "O", "O", "O", "O", "O", "O", "Ga", "Ga", "Ga", "Ga", "Ga", "Ga", "Ga", "Ga", "O", "O", "O", "O", "O", "O", "O", "O", "O", "O", "O", "O", "Ga", "Ga", "Ga", "Ga", "Ga", "Ga", "Ga", "Ga", "O", "O", "O", "O", "O", "O", "Au", "Au", "Au", "Au", "Au", "Au", "Au", "Au", "Au", "Au", "Au", "Au", "Au", "Au", "Au", "Au", "Au", "Au", "Au", "Au", "Au", "Au", "Au", "Au", "Au", "Au", "Au", "Au", "Au", "Au", "Au", "Au", "Au", "Au", "Au", "Au", "Au", "Au", "Au", "Au", "Au", "Au", "Au", "Au"], "positions_angstrom": [[-3.161, -5.167, 5.504], [-3.637, -10.457, 5.504], [-4.638, -2.638, 5.604], [-5.114, -7.927, 5.604], [-7.274, -1.722, 5.5], [-7.749, -7.012, 5.5], [-3.145, -3.524, 6.456], [-3.62, -8.813, 6.456], [-1.111, -0.619, 6.34], [-1.587, -5.908, 6.34], [-4.193, -0.894, 6.15], [-4.668, -6.184, 6.15], [-6.481, -3.13, 6.355], [-6.956, -8.42, 6.355], [-2.872, -1.77, 7.215], [-3.348, -7.06, 7.215], [-1.137, -3.926, 6.819], [-1.613, -9.216, 6.819], [-5.792, -4.971, 6.999], [-6.267, -10.26, 6.999], [-5.823, -2.584, 8.026], [-6.298, -7.873, 8.026], [-0.752, -0.769, 8.222], [-1.228, -6.059, 8.222], [-3.361, -4.391, 8.183], [-3.837, -9.68, 8.183], [-6.316, -1.08, 8.942], [-6.791, -6.37, 8.942], [-5.109, -4.12, 8.854], [-5.585, -9.41, 8.854], [-1.414, -4.136, 8.789], [-1.889, -9.426, 8.789], [-2.652, -1.094, 8.963], [-3.128, -6.384, 8.963], [-4.425, -0.803, 9.644], [-4.901, -6.093, 9.644], [-6.966, -4.486, 9.644], [-7.441, -9.776, 9.644], [-2.057, -2.645, 9.865], [-2.533, -7.934, 9.865], [-2.277, -5.306, 10.475], [-1.794, -0.018, 10.461], [-4.686, -3.406, 10.716], [-5.163, -8.697, 10.707], [-6.703, -1.827, 10.747], [-7.19, -7.122, 10.738], [-2.9, -3.744, 11.364], [-3.373, -9.038, 11.334], [-1.175, -1.501, 11.499], [-1.654, -6.792, 11.502], [-4.86, -1.457, 11.436], [-5.34, -6.749, 11.429], [-6.557, -3.75, 11.34], [-7.033, -9.038, 11.345], [-3.123, -1.722, 12.136], [-3.605, -7.013, 12.139], [-0.993, -3.43, 12.082], [-1.472, -8.724, 12.086], [-6.045, -5.226, 12.299], [-6.513, -10.508, 12.321], [-5.524, -2.286, 13.478], [-6.054, -7.6, 13.402], [-0.874, -1.261, 13.451], [-1.374, -6.565, 13.474], [-3.104, -4.32, 13.196], [-3.597, -9.644, 13.138], [-6.283, -0.551, 13.956], [-6.73, -5.829, 13.949], [-4.436, -3.472, 14.397], [-4.918, -8.768, 14.253], [-1.335, -3.242, 13.946], [-1.825, -8.522, 13.944], [-2.906, -0.82, 13.825], [-3.366, -6.104, 13.825], [-5.358, -10.535, 14.767], [-4.881, -5.305, 14.736], [-7.522, -4.387, 14.819], [-8.046, -9.683, 14.848], [-2.824, -2.413, 14.845], [-3.36, -7.749, 14.823], [-6.692, -4.998, 17.323], [-8.808, -6.91, 17.366], [-8.405, -9.8, 17.283], [-7.057, -2.108, 17.294], [-11.386, -5.956, 17.382], [-10.983, -8.849, 17.426], [-10.548, -11.739, 17.401], [-9.259, -4.041, 17.405], [-6.25, -7.871, 17.273], [-13.11, -10.792, 17.336], [-11.827, -3.096, 17.226], [-6.089, -3.413, 19.826], [-8.242, -5.337, 19.865], [-7.844, -8.233, 19.819], [-7.433, -11.103, 19.795], [-10.812, -4.368, 19.852], [-10.406, -7.251, 19.863], [-9.984, -10.145, 19.833], [-8.644, -2.45, 19.858], [-12.973, -6.3, 19.83], [-12.562, -9.19, 19.847], [-12.168, -12.082, 19.836], [-5.507, -1.819, 22.321], [-7.664, -3.743, 22.321], [-7.262, -6.628, 22.321], [-6.86, -9.513, 22.321], [-10.224, -2.781, 22.321], [-9.822, -5.666, 22.321], [-9.42, -8.552, 22.321], [-9.018, -11.437, 22.321], [-12.382, -4.705, 22.321], [-11.98, -7.59, 22.321], [-11.577, -10.475, 22.321], [-6.677, -5.025, 24.688], [-8.835, -6.949, 24.688], [-8.433, -9.834, 24.688], [-7.079, -2.14, 24.688], [-11.394, -5.987, 24.688], [-10.992, -8.872, 24.688], [-10.59, -11.757, 24.688], [-9.237, -4.063, 24.688], [-6.275, -7.91, 24.688], [-13.15, -10.796, 24.688], [-11.796, -3.102, 24.688]]}, "structure_relaxed_by_DFT": {"cell_angstrom": [[-7.277, 0.0, 0.0], [-0.951, -10.579, 0.0], [0.0, 0.0, 30.188]], "elements": ["O", "O", "O", "O", "O", "O", "Ga", "Ga", "Ga", "Ga", "Ga", "Ga", "Ga", "Ga", "O", "O", "O", "O", "O", "O", "O", "O", "O", "O", "O", "O", "Ga", "Ga", "Ga", "Ga", "Ga", "Ga", "Ga", "Ga", "O", "O", "O", "O", "O", "O", "O", "O", "O", "O", "O", "O", "Ga", "Ga", "Ga", "Ga", "Ga", "Ga", "Ga", "Ga", "O", "O", "O", "O", "O", "O", "O", "O", "O", "O", "O", "O", "Ga", "Ga", "Ga", "Ga", "Ga", "Ga", "Ga", "Ga", "O", "O", "O", "O", "O", "O", "Au", "Au", "Au", "Au", "Au", "Au", "Au", "Au", "Au", "Au", "Au", "Au", "Au", "Au", "Au", "Au", "Au", "Au", "Au", "Au", "Au", "Au", "Au", "Au", "Au", "Au", "Au", "Au", "Au", "Au", "Au", "Au", "Au", "Au", "Au", "Au", "Au", "Au", "Au", "Au", "Au", "Au", "Au", "Au"], "positions_angstrom": [[-3.161, -5.167, 5.504], [-3.637, -10.457, 5.504], [-4.638, -2.638, 5.604], [-5.114, -7.927, 5.604], [-7.274, -1.722, 5.5], [-7.749, -7.012, 5.5], [-3.145, -3.524, 6.456], [-3.62, -8.813, 6.456], [-1.111, -0.619, 6.34], [-1.587, -5.908, 6.34], [-4.193, -0.894, 6.15], [-4.668, -6.184, 6.15], [-6.481, -3.13, 6.355], [-6.956, -8.42, 6.355], [-2.872, -1.77, 7.215], [-3.348, -7.06, 7.215], [-1.137, -3.926, 6.819], [-1.613, -9.216, 6.819], [-5.792, -4.971, 6.999], [-6.267, -10.26, 6.999], [-5.823, -2.584, 8.026], [-6.298, -7.873, 8.026], [-0.752, -0.769, 8.222], [-1.228, -6.059, 8.222], [-3.361, -4.391, 8.183], [-3.837, -9.68, 8.183], [-6.316, -1.08, 8.942], [-6.791, -6.37, 8.942], [-5.109, -4.12, 8.854], [-5.585, -9.41, 8.854], [-1.414, -4.136, 8.789], [-1.889, -9.426, 8.789], [-2.652, -1.094, 8.963], [-3.128, -6.384, 8.963], [-4.425, -0.803, 9.644], [-4.901, -6.093, 9.644], [-6.966, -4.486, 9.644], [-7.441, -9.776, 9.644], [-2.057, -2.645, 9.865], [-2.533, -7.934, 9.865], [-2.272, -5.295, 10.444], [-1.797, -0.007, 10.44], [-4.678, -3.415, 10.685], [-5.155, -8.706, 10.676], [-6.712, -1.841, 10.703], [-7.194, -7.132, 10.699], [-2.898, -3.744, 11.358], [-3.383, -9.04, 11.351], [-1.164, -1.498, 11.474], [-1.645, -6.794, 11.471], [-4.865, -1.483, 11.437], [-5.341, -6.774, 11.432], [-6.545, -3.742, 11.356], [-7.019, -9.027, 11.363], [-3.106, -1.709, 12.092], [-3.582, -7.007, 12.091], [-0.997, -3.43, 12.059], [-1.483, -8.732, 12.053], [-6.053, -5.244, 12.262], [-6.531, -10.531, 12.272], [-5.537, -2.353, 13.308], [-6.044, -7.659, 13.254], [-0.852, -1.247, 13.402], [-1.35, -6.556, 13.416], [-3.121, -4.324, 13.162], [-3.629, -9.62, 13.157], [-6.278, -0.583, 13.907], [-6.734, -5.879, 13.903], [-4.47, -3.486, 14.361], [-4.987, -8.749, 14.365], [-1.317, -3.229, 13.925], [-1.846, -8.536, 13.904], [-2.897, -0.807, 13.783], [-3.347, -6.104, 13.778], [-5.41, -10.609, 14.678], [-4.896, -5.356, 14.653], [-7.488, -4.39, 14.744], [-8.025, -9.68, 14.759], [-2.812, -2.404, 14.768], [-3.332, -7.726, 14.767], [-6.709, -4.983, 17.131], [-8.778, -6.898, 17.126], [-8.413, -9.768, 17.105], [-7.059, -2.074, 17.003], [-11.376, -5.935, 17.149], [-11.004, -8.838, 17.187], [-10.537, -11.714, 17.166], [-9.273, -4.014, 17.201], [-6.222, -7.853, 16.736], [-13.115, -10.778, 17.139], [-11.849, -3.087, 17.015], [-6.118, -3.413, 19.536], [-8.266, -5.331, 19.578], [-7.857, -8.225, 19.506], [-7.451, -11.103, 19.519], [-10.85, -4.373, 19.568], [-10.427, -7.245, 19.562], [-10.007, -10.13, 19.547], [-8.66, -2.441, 19.568], [-13.007, -6.329, 19.505], [-12.594, -9.182, 19.54], [-12.184, -12.084, 19.549], [-5.567, -1.839, 21.954], [-7.725, -3.762, 21.954], [-7.323, -6.648, 21.954], [-6.921, -9.533, 21.954], [-10.285, -2.801, 21.954], [-9.882, -5.686, 21.954], [-9.48, -8.571, 21.954], [-9.078, -11.456, 21.954], [-12.442, -4.724, 21.954], [-12.04, -7.609, 21.954], [-11.638, -10.495, 21.954], [-6.738, -5.045, 24.322], [-8.895, -6.968, 24.322], [-8.493, -9.854, 24.322], [-7.14, -2.16, 24.322], [-11.455, -6.006, 24.322], [-11.053, -8.892, 24.322], [-10.651, -11.777, 24.322], [-9.297, -4.083, 24.322], [-6.336, -7.93, 24.322], [-13.21, -10.815, 24.322], [-11.857, -3.121, 24.322]]}, "run_times": ["search of a film's placings with PET-MAD (124 atoms): 84 s on 16 vCPUs (AMD EPYC).", "r²SCAN+rVV10 relaxation of a slab, 5 runs (44 to 124 atoms): 59 to 1,271 s each on 16 vCPUs (AMD EPYC, Intel Xeon).", "r²SCAN+rVV10 levels of a slab (124 atoms): 205 s on 16 vCPUs (Intel Xeon)."]}